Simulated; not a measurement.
{"formula": "BaCa3(CO3)4", "space_group": "R32", "property": "electric field gradients and quadrupole couplings", "method": {"name": "r²SCAN", "program": "dft", "known_error": "In our tests on 74 crystals, 83 quadrupole couplings of various elements lay typically 10% from the measured ones, and within 25% four times in five, though small ones can be far off."}, "notes": ["The gradients are for atoms at rest. Vzz is the tensor's principal value of largest size. A coupling is the size of eQVzz/h, for the isotope's tabulated quadrupole moment Q (Stone, IAEA, INDC(NDS)-0833, 2021). A site's number counts its element's sites in the structure's order.", "The remaining notes are on the crystal's structure and ground state.", "The gap in r²SCAN is typically 20 to 30% too narrow, by our tests."], "caution": "Some of these results are doubtful; see the notes after them.", "values": {"sites": {"Ba": {"Vzz_1e21_V_per_m2": -8.44, "asymmetry": 0.0, "isotope": "137Ba", "quadrupole_coupling_size_MHz": 48.2, "highest_NQR_line_MHz": 24.1}, "Ca": {"Vzz_1e21_V_per_m2": -1.08, "asymmetry": 0.71, "isotope": "43Ca", "quadrupole_coupling_size_MHz": 1.07, "highest_NQR_line_MHz": 0.216}, "C1": {"Vzz_1e21_V_per_m2": 3.17, "asymmetry": 0.0}, "C2": {"Vzz_1e21_V_per_m2": 3.09, "asymmetry": 0.09}, "O1": {"Vzz_1e21_V_per_m2": 12.2, "asymmetry": 0.93, "Vzz_axis": "at right angles to c (towards a neighbouring C)", "isotope": "17O", "quadrupole_coupling_size_MHz": 7.55, "highest_NQR_line_MHz": 2.02}, "O2": {"Vzz_1e21_V_per_m2": 12.5, "asymmetry": 0.99, "isotope": "17O", "quadrupole_coupling_size_MHz": 7.76, "highest_NQR_line_MHz": 2.05}, "O3": {"Vzz_1e21_V_per_m2": -12.2, "asymmetry": 0.98, "isotope": "17O", "quadrupole_coupling_size_MHz": 7.55, "highest_NQR_line_MHz": 2.0}}}, "structure": {"cell": {"a": 10.248, "c": 8.893}, "sites": [["Ba", "3a", 0, 0, 0], ["Ca", "9d", 0.5388, 0, 0], ["C", "3b", 0, 0, 0.5], ["C", "9e", 0.4599, 0, 0.5], ["O", "9e", 0.5864, 0, 0.5], ["O", "9e", 0.8742, 0, 0.5], ["O", "18f", 0.003, 0.2089, 0.8165]], "relaxed_in": "r²SCAN", "starting_structure": "a calculated one from the Alexandria database"}, "ground_state": {"method": "r²SCAN", "program": "dft", "energy_above_hull_meV_per_atom": 21, "magnetic_order": "none"}, "notes_on_the_results": {"notes": ["By Löwdin's projections, O1's p orbital along the axis of Vzz holds 1.43 electrons, and the two across it 1.74 each on average; O2's p orbital along the axis of Vzz holds 1.43 electrons, and the two across it 1.74 each on average; O3's p orbital along the axis of Vzz holds 1.82 electrons, and the two across it 1.53 each on average. These counts move charge from anions to cations, so they compare only between sites with like neighbours, and to about 0.03 electron. In our tests such counts followed large changes of a gradient, but not always those of about 10%.", "Where the asymmetry is near 1, Vzz's sign and axis say little."]}, "run_times": {"this_property": ["r²SCAN single point with electric field gradients (20 atoms, 175 k-points): 20 s on 4 vCPUs (AMD EPYC).", "r²SCAN single point (20 atoms, 175 k-points): 27 s on 4 vCPUs (AMD EPYC).", "Together these used 3.1 vCPU-minutes."]}}